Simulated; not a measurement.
{"formula": "Sc3MnGa3Ge2", "space_group": "P-62m", "property": "magnetic ground state among collinear orders", "method": {"name": "r²SCAN", "program": "dft", "known_error": "On metals of V to Ni other than oxides and halides in our tests, it told rightly whether a magnet has a net moment or is an antiferromagnet in 82 of 96, made strong magnets' net moments 14% too large on average, and gave moments to 13 of 22 that have no magnetic order. Its competing phases and elements may have used any of our builds. Put on one zero, their energies agreed within 0.13 meV per atom in nine of ten, but about one magnetic run in fifty ended in another state."}, "notes": ["The moments are spins alone, and a site's is that within a sphere whose radius is about 0.4 of its atom's shortest bond.", "Plain r²SCAN's moments in the antiferromagnetic metals that we tested were about right where the measured ones are large, but 1 to 2 μB too high where those are about 2 μB or less. Plain r²SCAN also gives moments, small or large, to many metals that have no magnetic order."], "caution": "Some of these results are doubtful; see the notes after them.", "structure": {"cell": {"a": 6.739, "c": 3.965}, "sites": [["Sc", "3f", 0.4153, 0, 0], ["Mn", "1a", 0, 0, 0], ["Ga", "3g", 0.7585, 0, 0.5], ["Ge", "2d", "1/3", "2/3", 0.5]], "relaxed_in": "r²SCAN", "starting_structure": "a calculated one from the Alexandria database"}, "values": {"magnetic_order": "antiferromagnetic", "kind_of_order_is_decided_in_this_method": true, "net_moment_μB_per_formula_unit": 0.0, "site_moments_μB": {"Sc": [0.06, -0.06], "Mn": [3.05, -3.05]}, "list_of_orders": [{"order": "the ground state's order (spins opposed in all of the Mn–Mn pairs at 3.99 Å and none at 6.69 Å)", "energy_meV_per_magnetic_atom": -188}, {"order": "spins opposed in all of the Mn–Mn pairs at 3.99 Å and 2/3 at 6.69 Å", "energy_meV_per_magnetic_atom": -168}, {"order": "spins opposed in none of the Mn–Mn pairs at 3.99 Å and 2/3 at 6.69 Å", "energy_meV_per_magnetic_atom": -34}, {"order": "parallel spins", "energy_meV_per_magnetic_atom": 0}]}, "ground_state": {"method": "r²SCAN", "program": "dft", "energy_above_hull_meV_per_atom": 25}, "notes_on_the_results": {"notes": ["By their coarse meshes of k-points, the list's energies can be several meV off.", "Spins are opposed in all of the Mn–Mn pairs at 3.97 Å. The spins form alternating (001) layers, 4.0 Å apart.", "This is the lowest state found from nine collinear starts. The list's distances and energies, per Mn, are from rougher runs with fewer k-points, on the structure relaxed from parallel spins. With the two compared states relaxed and with the full k-points, this state lies 204 meV per Mn below parallel spins. The list leaves out the state without moments, which lies at +711."]}}